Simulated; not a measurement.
{"title": "A matched pair for the selective deposition of Ru: Ru(EtCp)₂, with BuPO₃H₂ as the inhibitor, on Cu(111) and on SiOCH", "precursor": "Ru(EtCp)₂ [bis(ethylcyclopentadienyl)ruthenium]", "inhibitor": "BuPO₃H₂ [butylphosphonic acid]", "co-reactant": "H₂ [hydrogen]", "series": ["Selective deposition: Ru(EtCp)₂ [bis(ethylcyclopentadienyl)ruthenium], after BuPO₃H₂ [butylphosphonic acid], on two surfaces. The first is each member in turn, and the second is methylated amorphous SiO₂ (a model of SiOCH), with 2.8 Si–CH₃ and 1.4 OH per nm²", "Selective deposition: each precursor, after BuPO₃H₂ [butylphosphonic acid], on two surfaces. The first is bare Cu(111), and the second is methylated amorphous SiO₂ (a model of SiOCH), with 2.8 Si–CH₃ and 1.4 OH per nm²", "Selective deposition: Ru(EtCp)₂ [bis(ethylcyclopentadienyl)ruthenium], after each inhibitor, on two surfaces. The first is bare Cu(111), and the second is methylated amorphous SiO₂ (a model of SiOCH), with 2.8 Si–CH₃ and 1.4 OH per nm²"], "method": "Plane-wave PAW DFT, on periodic slabs. Learned potentials quenched any glass and proposed the poses and paths, and r²SCAN+rVV10 refined the lowest, so it gives the structures, bond lengths and charges. The other functionals' energies are single points on those structures, with hybrids only where the slab has a gap. A lower pose or path may exist, and only a few sorts of first reaction were searched. On a layer those were up to three sorts at what is left of the surface, and one attack on the inhibitor.", "known_errors": "Such calculations failed our test of whether they predict a measured selectivity. A kinetic rule, which we fixed beforehand, turned their energies into a call of growth on one surface, on the other, or with no selectivity. It was right for 22 of 50 published cases (44%), where always saying “no selectivity” is right for 25. Of the 25 selective cases it got 6 and had 3 backwards, and it called 9 of the other 25 selective. Where all the functionals agreed it was right for 19 of 38. On 24 further cases it got 11, as does that same guess. This tests the slabs, the energies and that rule together, and says nothing of any one energy's accuracy. The simpler comparisons of rates that are given here weren't tested themselves, and neither they nor the methods' agreement should be read as a forecast of whether or where a film grows. Each surface is one small, ideal patch, which is taken to stay as it is. A rate is that of the most reactive site that was found, however scarce, so a face with few such sites can seem as reactive as one with many. Steps, grain boundaries, dirt, later reactions, the precursor's decomposition in the gas and the growth of nuclei are left out, so a ratio of first steps' rates isn't a film's selectivity. This method's transition states missed our check against measurements: r²SCAN+rVV10 put 18 of 19, mostly of small molecules on silicon and metals, lower against the gas than experiments do, and was off by 0.38 eV on average (76% of their mean size, or 3.7 decades in a rate at 250 °C), and rev-vdW-DF2 by 0.30 eV (59%). A second check judged r²SCAN+rVV10's mean errors by pass marks that we fixed beforehand. Its measurements are mostly of small molecules, and its desorptions mostly of weakly bound ones, near 200 K. The 55 free-energy barriers to desorption from metals were 22% off, mostly too high, which passes, but is no better than guessing one value for all (rev-vdW-DF2 was 30% off, mostly too low, and misses). Without Au and Ag r²SCAN+rVV10's error is 32%, which would miss. The 31 on bare oxides and graphite were 18% off, which passes (rev-vdW-DF2 was 29% off, and misses). The 20 prefactors of desorption were 1.5 decades off, mostly too high, which only just passes, but is no better than guessing one value for all. The 16 free-energy barriers to a first reaction on metals were 26% off, mostly too low, which misses (rev-vdW-DF2 was 26% off, mostly too low, and misses). The 14 free-energy barriers to a layer's decomposition on metals were 51% off, mostly too high, which misses, and is no better than guessing one value for all (rev-vdW-DF2 was 50% off, and misses). The worst was four times too high, in a perfect layer that left its fragments no free site, and 3 more layers gave no value. The 10 chances that a precursor reacts at a collision were 4.2 decades off, too high in 8, which misses, and is no better than guessing one value for all (rev-vdW-DF2 was 4.0 decades off, too high in 8, and misses). About half of those references are our estimates from the dose that saturates a face, whereas the calculation is for its best site. The 12 chances that H₂ or CH₄ reacts at a collision with a metal were 1.6 decades off, too high in 12, which passes (rev-vdW-DF2 was 1.0 decades off, too high in 10, and passes). The 43 full layers' densities were 27% off, which misses. On metals the outcome was right for 42 of 43 molecules that react on heating, and 18 of 27 that leave whole, which misses. Another 5 of its slowest cases hadn't ended. No rate was checked for a precursor of Mo, Ru or Hf, on a native oxide, or for any precursor on a layer. The SiOCH slab may not be in its lowest form. ", "definitions": "Energies are electronic ones, in eV, with no zero-point term. A binding energy, a top and a reaction energy count from the surface and the molecule apart, and are negative where they lie lower. A reaction's top is its highest saddle, or what stands in for one, and its products may lie higher still. Its barrier is that top above the whole molecule's bound state, as it's given. No barrier was searched between that state and the gas or a path's start, so the desorption barrier is taken as the binding's size. A reaction's values are those of the site where its path was followed, and its product may lie lower at another. A table of the fastest reaction's rates takes each method's own fastest at each temperature. But on a layer each reaction's way in from the gas was followed too, and gives the top where it's the harder step. A layer's loss counts from the intact layer, with any co-reactant apart. It's that of one of the better-held molecules, so a weaker one may go sooner, and the last ones later. A method that has no value for it is given r²SCAN+rVV10's in the fates. Those and the uptakes are a freshly dosed layer's, before any co-reactant. A star marks what is bound to the surface, and ·H a molecule or ligand that has taken up a hydrogen.", "rates": {"about": "Rates are by transition-state theory, from each named method's energies on r²SCAN+rVV10's structures, with a value for each temperature. The spread is the range of the methods' logarithms. rev-vdW-DF2 and optB88-vdW are close kin, so their agreement shows little. Gases are ideal, with their translation, rigid rotation, symmetry number and spin. Calculated vibrations are r²SCAN+rVV10's harmonic ones, of the whole molecule and of the surface's light atoms that it engages. A small imaginary one counts as real, and any under 50 cm⁻¹ is raised to that. Estimated vibrations come from a rule of ours, which turns a gas's rigid motions into soft vibrations and is fitted to calculated ones, so their prefactors are only typical ones. On 919 calculated states, most of them outside that fit, it misses the free energy's thermal part by 12% on average (about 13-fold in a rate at 280 °C), and by far more with bulky ligands, so it's shifted to match a like calculated state where there is one. For a bulky precursor that is bonded or reacting on an insulator's layer, that shift instead comes from fits of ours to how tightly its structure is held, made on about 4,000 calculated states. With each face left out in turn, they miss those states' thermal part by 5% on average (about threefold in a rate at 250 °C). They're less sure in the most crowded states, and at a top that is no saddle. On a conductor's layer the same fits are used, and are less sure, since they were made on insulators. They're corrected there by half of their mean miss on the clean face, for that precursor or else for others. Every site is taken to cover 0.2 nm², to match the calculated one, to ignore its neighbours and to trap each molecule that strikes it while it's empty. Desorption follows from that by detailed balance. “At once” marks a constant over kT/h, about 10¹³ s⁻¹, where this theory fails and no spread is given. A reaction's rate is how fast an unreacted site is converted for good, if that were its only reaction. A product can fall back until its by-product leaves, or until a further step uses it up, which is assumed to take a second. Only the time that a site spends unreacted is counted, so a rate can exceed that step's. A layer's group that leaves as a molecule counts as lost only once it's in the gas. An H atom that splits off an arriving molecule on a metal is assumed not to return. The rate includes the wait for a molecule, so it can't exceed the collisions, and methods that all reach that limit may still differ on the barrier. Tunnelling, other conformers and a weakly bound molecule's free gliding are left out, so the spread isn't the whole error. These are single steps on an ideal face, and not rates of growth.", "celsius": [150, 250, 350], "pressures_Pa": {"precursor": 10, "inhibitor": 100, "co-reactant": 100}}, "surfaces": {"Cu(111)": {"is": "bare Cu(111)", "work_function_eV": {"r²SCAN+rVV10": 4.93}}, "SiOCH": {"is": "methylated amorphous SiO₂ (a model of SiOCH), with 2.8 Si–CH₃ and 1.4 OH per nm²", "note": "This is one patch of 1.5 nm² of one glass, whose sites differ from each other and from other patches'. It has strained small rings, and hollows about 5 Å deep. Its methyls are all on top, where a real low-k film also has them inside, and often pores.", "slab's_band_edges_from_the_vacuum_eV": {"r²SCAN+rVV10": {"highest_filled": -7.73, "lowest_empty": -1.43}, "HSE06-D3(BJ)": {"highest_filled": -8.57, "lowest_empty": -1.24}}}}, "precursor_on_the_clean_surfaces": {"Cu(111)": {"cell": "0.88 nm², 64 atoms before the gas, 4×4 k-points and 510 eV", "whole_molecule": {"shortest_distances_Å": {"its H to the face's Cu": 2.29}, "bader_charge_of_the_bound_molecule_e": -0.06, "binding_energy_eV": {"r²SCAN+rVV10": -1.11, "rev-vdW-DF2": -0.88, "optB88-vdW": -1.16, "spread": "0.28 eV (25%)"}, "vibrations": "calculated", "desorption": {"log10_prefactor_per_second_at_250_C": 16.8, "log10_rate_constant_per_second": {"r²SCAN+rVV10": [4.1, 6.6, 8.2], "rev-vdW-DF2": [6.8, 8.8, 10.0], "optB88-vdW": [3.6, 6.1, 7.8], "spread": [3.2, 2.7, 2.2]}}}, "fastest_reaction_by_r²SCAN+rVV10_at_250_C": {"equation": "Ru(EtCp)₂ → C₁₄H₁₇Ru* + H*, by C–H scission", "doubts": ["Some of these results are doubtful; see the notes after them."], "sort": "scission of one of its C–H bonds", "lengths_at_its_top_Å": {"C–H, parting": 1.61}, "bader_charge_of_the_gas's_atoms_at_its_end_e": -0.65, "reaction_energy_eV": {"r²SCAN+rVV10": -1.02, "rev-vdW-DF2": -0.47, "optB88-vdW": -0.62, "spread": "0.55 eV (54%)"}, "vibrations": "calculated and estimated", "log10_prefactor_per_second_at_250_C": 12.4, "notes_on_the_results": {"doubts": ["By r²SCAN+rVV10 at 250 °C its H could return within a second, so its rate holds only if that H is carried off.", "On its path the molecule comes near its periodic image, so the values include that contact."]}}, "other_reactions": [{"equation": "Ru(EtCp)₂ → Ru(EtCp)* + EtCp*", "doubts": ["Its top is the highest structure on the lowest way through all that DFT's search calculated, and may be no true saddle.", "Some of these results are doubtful; see the notes after them."], "r²SCAN+rVV10": {"reaction_energy_eV": -0.8}, "notes_on_the_results": {"doubts": ["At 250 °C its product mostly falls back.", "On its path the molecule comes near its periodic image, so the values include that contact."]}}]}, "SiOCH": {"whole_molecule": {"shortest_distances_Å": {"its C to the face's H": 2.1}, "bader_charge_of_the_bound_molecule_e": 0.03, "binding_energy_eV": {"r²SCAN+rVV10": -0.84, "rev-vdW-DF2": -0.77, "optB88-vdW": -1.1, "HSE06-D3(BJ)": -0.97, "ωB97M-V": -0.9, "spread": "0.33 eV (39%)"}, "vibrations": "calculated", "desorption": {"log10_prefactor_per_second_at_250_C": 17.3, "log10_rate_constant_per_second": {"r²SCAN+rVV10": [8.6, 10.3, 11.4], "rev-vdW-DF2": [9.3, 10.9, 11.9], "optB88-vdW": [5.5, 7.8, 9.3], "HSE06-D3(BJ)": [7.0, 9.0, 10.3], "ωB97M-V": [7.8, 9.6, 10.8], "spread": [3.8, 3.1, 2.6]}}}, "fastest_reaction_by_r²SCAN+rVV10_at_250_C": {"equation": "O–H* + Ru(EtCp)₂ → O–Ru(EtCp)* + EtCpH", "doubts": ["Some of these results are doubtful; see the notes after them."], "sort": "exchange of its EtCp with the face's O–H", "lengths_at_its_top_Å": {"O–H, parting": 1.24, "H–C, forming": 1.35, "Ru–O, forming": 2.17}, "reaction_energy_with_the_by_product_in_the_gas_eV": {"r²SCAN+rVV10": 1.98, "rev-vdW-DF2": 1.89, "optB88-vdW": 1.57, "HSE06-D3(BJ)": 1.96, "ωB97M-V": 2.02, "spread": "0.45 eV (23%)"}, "desorption_barrier_of_the_by_product_eV": {"r²SCAN+rVV10": 1.73, "rev-vdW-DF2": 1.62, "optB88-vdW": 1.71, "HSE06-D3(BJ)": 1.57, "ωB97M-V": 1.57, "spread": "0.16 eV (9%)"}, "vibrations": "calculated", "log10_prefactor_per_second_at_250_C": 12.2, "notes_on_the_results": {"doubts": ["A stretch of its way has no located saddle, and a higher one may lie there."]}}}}, "inhibitor_on_the_clean_surfaces": {"Cu(111)": {"cell": "1.48 nm², 108 atoms before the gas, 3×3 k-points and 540 eV", "whole_molecule": {"shortest_distances_Å": {"its O to the face's Cu": 2.03}, "bader_charge_of_the_bound_molecule_e": -0.06, "binding_energy_eV": {"r²SCAN+rVV10": -1.35, "rev-vdW-DF2": -1.03, "optB88-vdW": -1.18, "spread": "0.32 eV (24%)"}, "vibrations": "calculated", "desorption": {"log10_prefactor_per_second_at_250_C": 18.6, "log10_rate_constant_per_second": {"r²SCAN+rVV10": [3.2, 6.1, 8.1], "rev-vdW-DF2": [7.0, 9.2, 10.7], "optB88-vdW": [5.2, 7.8, 9.5], "spread": [3.8, 3.1, 2.6]}}}, "fastest_reaction_by_r²SCAN+rVV10_at_250_C": {"equation": "BuPO₃H₂ → O₂P(OH)Bu* + H*, by O–H scission", "doubts": ["Some of these results are doubtful; see the notes after them."], "sort": "scission of its O–H bond", "lengths_at_its_top_Å": {"O–H, parting": 1.41}, "bader_charge_of_the_gas's_atoms_at_its_end_e": -0.98, "vibrations": "calculated", "log10_prefactor_per_second_at_250_C": 13.1, "notes_on_the_results": {"doubts": ["By r²SCAN+rVV10 at 250 °C its H could return within a second, so its rate holds only if that H is carried off.", "Its reaction energy is that of a lower form of the product, to which no way was calculated."]}}, "other_reactions": [{"equation": "BuPO₃H₂ → C₄H₁₀O₃P* + H*, by C–H scission", "doubts": ["Some of these results are doubtful; see the notes after them."], "notes_on_the_results": {"doubts": ["Its reaction energy is that of a lower form of the product, to which no way was calculated."]}}]}, "SiOCH": {"whole_molecule": {"shortest_distances_Å": {"its O to the face's H": 1.67, "its H to the face's O": 1.85}, "bader_charge_of_the_bound_molecule_e": 0.0, "binding_energy_eV": {"r²SCAN+rVV10": -1.29, "rev-vdW-DF2": -1.19, "optB88-vdW": -1.42, "HSE06-D3(BJ)": -1.35, "ωB97M-V": -1.29, "spread": "0.23 eV (18%)"}, "vibrations": "calculated", "desorption": {"log10_prefactor_per_second_at_250_C": 19.5, "log10_rate_constant_per_second": {"r²SCAN+rVV10": [5.1, 7.9, 9.7], "rev-vdW-DF2": [6.4, 8.9, 10.6], "optB88-vdW": [3.6, 6.6, 8.7], "HSE06-D3(BJ)": [4.4, 7.3, 9.3], "ωB97M-V": [5.1, 7.9, 9.7], "spread": [2.8, 2.3, 1.9]}}}, "fastest_reaction_by_r²SCAN+rVV10_at_250_C": {"equation": "OH* + BuPO₃H₂ → O₂P(OH)Bu* + H₂O", "sort": "condensation of its O–H with the face's O–H group", "lengths_at_its_top_Å": {"O–H, parting": 1.62, "Si–O, parting": 2.16, "H–O, forming": 1.0, "Si–O, forming": 1.68}, "reaction_energy_with_the_by_product_in_the_gas_eV": {"r²SCAN+rVV10": -0.32, "rev-vdW-DF2": -0.29, "optB88-vdW": -0.45, "HSE06-D3(BJ)": -0.42, "ωB97M-V": -0.37, "spread": "0.16 eV (50%)"}, "the_same_with_the_product_settled_to_a_lower_form_which_the_rates_do_not_use_eV": {"r²SCAN+rVV10": -0.58, "rev-vdW-DF2": -0.48, "optB88-vdW": -0.74, "HSE06-D3(BJ)": -0.67, "ωB97M-V": -0.69, "spread": "0.26 eV (45%)"}, "desorption_barrier_of_the_by_product_eV": {"r²SCAN+rVV10": 0.53, "rev-vdW-DF2": 0.46, "optB88-vdW": 0.53, "HSE06-D3(BJ)": 0.48, "ωB97M-V": 0.5, "spread": "0.07 eV (13%)"}, "vibrations": "calculated", "log10_prefactor_per_second_at_250_C": 11.7}, "other_reactions": [{"equation": "BuPO₃H₂ → O₂P(OH)Bu* + H*, by O–H scission, opening one of the face's Si–O bonds", "notes_on_the_results": {"doubts": ["At 250 °C its product mostly falls back.", "A path with a saddle 0.29 eV lower was passed over, for its poorer product or its other stages."]}}]}}, "inhibitor_layers": {"Cu(111)": {"form": "a layer of PC₄H₁₀O₃ from BuPO₃H₂, held by O–Cu bonds (BuPO₃H₂ → PC₄H₁₀O₃* + ½ H₂)", "molecules_in_the_cell": 8, "molecules_per_nm2": 5.4, "height_Å": 8.6, "bonds_to_the_face": {"O–Cu": {"for_each_molecule": 2.2, "mean_Å": 2.08}}, "share_of_the_face_hidden_from_above": 1.0, "widest_opening_from_above_Å": 0.0, "widest_opening_with_one_missing_Å": 1.6, "energy_of_adding_the_first_eV": {"r²SCAN+rVV10": -1.5, "rev-vdW-DF2": -1.01, "optB88-vdW": -1.19, "spread": "0.49 eV (33%)"}, "loss_by_heat": {"equation": "C₄H₁₀O₃P* → C₄H₁₀O₂P* + O*", "doubts": ["An acid's layer on a metal may also decompose by C–H scission, which wasn't searched, and so may go far sooner than this.", "Some of these results are doubtful; see the notes after them."], "reaction_energy_eV": {"r²SCAN+rVV10": 2.04, "rev-vdW-DF2": 2.04, "optB88-vdW": 2.11, "spread": "0.07 eV (3%)"}, "vibrations": "calculated and estimated", "log10_rate_of_crossing_its_top_per_molecule_per_second": {"r²SCAN+rVV10": [-14.3, -9.1, -5.5], "rev-vdW-DF2": [-13.3, -8.2, -4.8], "optB88-vdW": [-14.3, -9.1, -5.5], "spread": [1.0, 0.9, 0.7]}, "notes_on_the_results": {"doubts": ["By r²SCAN+rVV10 at 250 °C its product mostly falls back, so its rate of crossing is an upper limit on its decomposing by this path.", "In C₄H₁₀O₃P* → C₄H₁₀O₂P* + O* nothing was followed to the gas. Its products lie where the path ended, which may be far above their lowest places. So the molecule may decompose nearly as fast as it crosses that top.", "At the top of C₄H₁₀O₃P* → C₄H₉* + HO₃P* one of the face's Cu atoms is pulled 2.8 Å out of it. The top's energy includes that, so it isn't the reaction's on a flat face."]}}, "loss_by_H₂": {"equation": "C₄H₁₀O₃P* + H₂ → BuPO₃H₂ + H*", "doubts": ["Some of these results are doubtful; see the notes after them."], "reaction_energy_with_the_by_product_in_the_gas_eV": {"r²SCAN+rVV10": 1.64, "rev-vdW-DF2": 1.25, "optB88-vdW": 1.69, "spread": "0.44 eV (27%)"}, "vibrations": "calculated", "log10_rate_per_molecule_per_second": {"r²SCAN+rVV10": [-8.5, -5.8, -4.2], "rev-vdW-DF2": [-8.8, -6.4, -4.7], "optB88-vdW": [-9.3, -6.5, -4.8], "spread": [0.8, 0.7, 0.6]}, "notes_on_the_results": {"doubts": ["Its saddle is very loose, or another motion's.", "This is of H₂'s binding. The face has rearranged under the bound molecule, in that 3 of its Cu–O bonds parted. The binding includes that, and no barrier to it was searched for.", "The layer is crowded, in that its weakest molecule gains 0.6 eV less than a lone one in r²SCAN+rVV10. Any one molecule's loss can relieve that, so a fast loss may only thin the layer."]}}}, "SiOCH": {"form": "a layer of PC₄H₁₀O₃ from BuPO₃H₂, held by O–Si bonds, in place of some of the face's OH (BuPO₃H₂ + OH* → PC₄H₁₀O₃* + H₂O)", "doubts": ["Some of these results are doubtful; see the notes after them."], "molecules_in_the_cell": 1, "molecules_per_nm2": 0.7, "height_Å": 2.3, "bonds_to_the_face": {"O–Si": {"for_each_molecule": 1.0, "mean_Å": 1.64}}, "share_of_the_face_hidden_from_above": 0.27, "widest_opening_from_above_Å": 8.3, "face's_protons_left_in_the_cell": {"O–H": 1}, "energy_of_adding_the_first_eV": {"r²SCAN+rVV10": -0.58, "rev-vdW-DF2": -0.48, "optB88-vdW": -0.73, "HSE06-D3(BJ)": -0.67, "ωB97M-V": -0.69, "spread": "0.25 eV (43%)"}, "loss_by_H₂": {"equation": "C₄H₁₀O₃P* + H₂ → BuPO₃H₂ + H*", "reaction_energy_with_the_by_product_in_the_gas_eV": {"r²SCAN+rVV10": 1.68, "rev-vdW-DF2": 1.48, "optB88-vdW": 1.78, "HSE06-D3(BJ)": 1.64, "ωB97M-V": 1.73, "spread": "0.30 eV (18%)"}, "vibrations": "calculated", "log10_rate_per_molecule_per_second": {"r²SCAN+rVV10": [-16.1, -12.4, -9.9], "rev-vdW-DF2": [-15.3, -11.8, -9.4], "optB88-vdW": [-17.2, -13.3, -10.7], "HSE06-D3(BJ)": [-16.0, -12.4, -9.9], "ωB97M-V": [-18.9, -14.7, -11.9], "spread": [3.6, 2.9, 2.5]}}, "notes_on_the_results": {"doubts": ["The layer that we call full hides 27% of the face, not counting the face's own groups, and has an opening 8.3 Å wide. Molecules in another form might fill that."]}}}, "precursor_on_a_full_layer": {"Cu(111)": {"cell": "1.48 nm², with 252 atoms in the slab and its layer, 2×2 k-points and a cutoff of 540 eV", "whole_molecule": {"shortest_distances_Å": {"its C to an inhibitor's H": 2.69}, "height_of_its_Ru_above_the_undisturbed_layer's_highest_heavy_atom_Å": 3.3, "bader_charge_of_the_bound_molecule_e": 0.01, "binding_energy_eV": {"r²SCAN+rVV10": -0.6, "rev-vdW-DF2": -0.52, "optB88-vdW": -0.81, "spread": "0.29 eV (48%)"}, "vibrations": "estimated", "desorption": {"log10_rate_constant_per_second": {"r²SCAN+rVV10": [12.4, "at once", "at once"], "rev-vdW-DF2": ["at once", "at once", "at once"], "optB88-vdW": [9.9, 11.5, 12.6]}}}}}, "precursor_on_a_layer_with_one_molecule_missing": {"SiOCH": "The cell holds one molecule, so this is the clean surface."}, "comparison": {"about": "These are calculated steps on ideal slabs, and no forecast of whether or where a film grows, even where the methods agree. A rule that we built on such steps called 22 of 50 published cases of selective deposition rightly (44%), where always saying “no selectivity” gets 25. What follows comes from the same states as the rates above. The precursor's uptake is how often an empty site gains it for at least a second. Where the bound molecule stays that long, every collision is assumed to count, less any that a calculated saddle before that state turns back. Otherwise it's the collisions times the chance of its likeliest reaction that leaves its central atom there. It has a range where a product can fall back or carry that atom off, or where the whole molecule, if it ignored its neighbours, would fill most sites but leaves within a second, as the further step that uses that state up takes a second or no time. Where r²SCAN+rVV10 has a by-product leave within that second, its calculated exit is the further step, and gives no range. By our own criterion the inhibitor stays where a lone molecule takes the layer's form within 100 s at 100 Pa, and then can't return to the gas within a second. A form that loses an H to a metal, or an acidic one to a bare metallic nitride's N or a metal's adsorbed O (whose hop to the metal is assumed), stays instead unless it's over 0.2 eV uphill in free energy, with that H adsorbed or gone as H₂ at 0.1 Pa, and always where we lack the H's energy. The layer is then taken to be complete, unless heat removes one of its molecules, or takes one over the top of a scission on a metal (other than a β hydrogen's), within a second, which may only thin it, and the precursor then has no rate. Nor has it where a form that wouldn't last crosses such a top, or loses one of two fragments other than H, sooner than it returns to the gas. Otherwise, where no form stays the surface is taken to be clean, though a few molecules may still break there, and where only another form does, whose layer wasn't calculated, the precursor has no rate. A layer is full by our own cut-off on what a further molecule gains, and a missing molecule's site is as it was before the inhibitor came. Further bonds, cross-links and reactions of a molecule's leftover ligands are left out, and only a few sorts of loss were searched. A form that has given off a by-product is assumed not to return, though on a hydroxylated oxide it might, by taking a neighbouring OH's proton.", "the_inhibitor's_fate": {"Cu(111)": {"note": "These leave out a possible way of decomposing, which wasn't searched.", "r²SCAN+rVV10": ["stays", "stays", "stays"], "rev-vdW-DF2": ["stays but may not fill its layer", "stays but may not fill its layer", "stays but may not fill its layer"], "optB88-vdW": ["stays", "stays", "stays but may not fill its layer"]}, "SiOCH": {"note": "These leave out its decomposition, which has no calculated rate.", "r²SCAN+rVV10": ["stays", "stays", "stays"], "rev-vdW-DF2": ["stays", "stays", "stays"], "optB88-vdW": ["stays", "stays", "stays"], "HSE06-D3(BJ)": ["stays", "stays", "stays"], "ωB97M-V": ["stays", "stays", "stays"]}}, "log10_of_the_precursor's_uptake_on_Cu(111)_over_that_on_SiOCH": {"without the inhibitor": {"r²SCAN+rVV10": ["16.4 to 22.8", 12.6], "rev-vdW-DF2": ["12.1 to 15.0", 11.2, 8.9], "optB88-vdW": ["9.4 to 18.1", 9.8, 7.6]}}, "at_250_C": {"the inhibitor": "By r²SCAN+rVV10, on Cu(111) the inhibitor stays, and on SiOCH it stays. On Cu(111) the layer's form lasts only if the H that it loses is carried off. On Cu(111) the layer may decompose far sooner than calculated, by a scission that wasn't searched. On SiOCH the layer that we call full hides only 27% of the face, not counting any groups of the face's own. On SiOCH no rate is given for the layer's loss by heat.", "without the inhibitor": "By r²SCAN+rVV10, on Cu(111) the precursor is taken up by reacting (Ru(EtCp)₂ → C₁₄H₁₇Ru* + H*, by C–H scission), at about 10^1 s⁻¹. On Cu(111) that holds only if the H that it loses doesn't return. On SiOCH the precursor is taken up by reacting (O–H* + Ru(EtCp)₂ → O–Ru(EtCp)* + EtCpH), at under 10^-10 s⁻¹. On SiOCH part of that reaction's way has no calculated top, so the rate may be too high. Its calculated uptake is at least tenfold faster on Cu(111) by all 3 methods."}}, "run_times": {"about": "Measured hours of all the calculations that this pair draws on, most of which other records share. A card is a GPU.", "programs": ["dft", "dft", "PET-MAD-S 1.6.0", "dft-python", "simple-dftd3 1.7"], "r²SCAN+rVV10": {"core_hours": 2546.72, "card_hours": 0.04}, "rev-vdW-DF2": {"core_hours": 286.95}, "optB88-vdW": {"core_hours": 353.26}, "HSE06-D3(BJ)": {"core_hours": 1.66, "card_hours": 0.18}, "ωB97M-V": {"core_hours": 2.73, "card_hours": 0.38}, "searches, and other runs": {"core_hours": 1146.34, "card_hours": 0.27}}}